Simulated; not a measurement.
{"formula": "BaNi2Cu", "space_group": "R3m", "property": "magnetic ground state among collinear orders", "method": {"name": "r²SCAN", "program": "dft", "known_error": "On metals of V to Ni other than oxides and halides in our tests, it told rightly whether a magnet has a net moment or is an antiferromagnet in 82 of 96, made strong magnets' net moments 14% too large on average, and gave moments to 13 of 22 that have no magnetic order. Its competing phases and elements may have used any of our builds. Put on one zero, their energies agreed within 0.13 meV per atom in nine of ten, but about one magnetic run in fifty ended in another state."}, "notes": ["The moments are spins alone, and a site's is that within a sphere whose radius is about 0.4 of its atom's shortest bond.", "A label such as Ni1 counts that element's sites, in the structure's order.", "Moments that are too large can reverse the polarisation's sign, as they do in iron.", "In our tests r²SCAN made most magnetic metals' net moments too large, a few by over half. A weak moment can be several times too large, and even a large one may not be real."], "caution": "Some of these results are doubtful; see the notes after them.", "structure": {"cell": {"a": 4.133, "c": 16.121}, "sites": [["Ba", "3a", 0, 0, 0], ["Ni", "3a", 0, 0, 0.1816], ["Ni", "3a", 0, 0, 0.5046], ["Cu", "3a", 0, 0, 0.8162]], "relaxed_in": "r²SCAN", "starting_structure": "a calculated one from the Alexandria database"}, "values": {"magnetic_order": "ferromagnetic", "kind_of_order_is_decided_in_this_method": false, "net_moment_μB_per_formula_unit": 0.57, "magnetisation_T": 0.084, "site_moments_μB": {"Ni1": 0.35, "Ni2": 0.39}, "spin_polarisation_at_fermi_level_percent": -22, "list_of_orders": [{"order": "parallel spins", "energy_meV_per_magnetic_atom": 0}, {"order": "spins opposed in all of the Ni1–Ni2 pairs at 5.21 Å", "energy_meV_per_magnetic_atom": 0.4}, {"order": "no moments", "energy_meV_per_magnetic_atom": 8.7}]}, "ground_state": {"method": "r²SCAN", "program": "dft", "energy_above_hull_meV_per_atom": 29}, "notes_on_the_results": {"notes": ["By their coarse meshes of k-points, the list's energies can be several meV off.", "The polarisation is averaged over about 0.1 eV, and is negative since it favours the minority spin.", "Another structure of this formula, one from Alexandria in space group R-3m, lies 11 meV per atom below the crystal.", "The magnetic order is undecided, since the lowest states are too close to rank with confidence. One of them has opposed spins and no net moment, and the values are for another. DFT often gives a metal weak moments that the real one lacks, so this one's may not be real.", "This is the lowest state found from ten collinear starts. The list's distances and energies, per Ni, are from rougher runs with fewer k-points, on the structure relaxed from parallel spins. With the full k-points, and relaxed only where that promised a gain, the best other state lies 0.2 meV per Ni higher."]}}